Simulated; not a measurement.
{"step": "Ti(N(CH3)2)3(Cp)* → Ti(CH3NCH2)(N(CH3)2)2(Cp)* + H*", "covered_by": "Cl*, 16 in the cell, or 8.8 a nm²", "abbreviations": {"Cp": "cyclopentadienyl, C5H5"}, "face": "C54-TiSi₂(111)", "about": "Part of a network of reactions for the thermal atomic layer deposition of TiSi2 on itself. The slab was cut from the crystal at rev-vdW-DF2's lattice (a = 4.805, b = 8.267, c = 8.541 Å), and is 6.9 Å thick, with its lowest 42% of atoms held and Si outermost. In rev-vdW-DF2 it had the lowest surface energy of 26 endings of 9 low-index faces that aren't polar, each in its smallest cell, at chemical potentials midway between those of the film's equilibria with its two neighbouring solids. In rev-vdW-DF2's tests of this slab with Cl, CO and an adatom, a finer k-mesh than the energies' moved an energy of adsorption by up to 0.01 eV (1.1%), a wider cell (where the site was the same) by 0.006 eV (0.5%), and more held layers by 0.04 eV (3.5%), where the percentages are of those energies' mean size. The film is taken to be this form of the crystal, though it may grow in another, or be amorphous.", "method": "Plane-wave PAW DFT in our DFT code. rev-vdW-DF2 made the structures and vibrations, from starts that learned potentials proposed, and r²SCAN+rVV10, optB88-vdW and RPBE are single points on those structures. optB88-vdW is close kin to rev-vdW-DF2, so their agreement shows little. RPBE has no dispersion, so it binds large fragments too weakly, to the slab and to each other. A star marks what is adsorbed. Energies are electronic, with no zero-point energy unless they say so. PET-MAD ran with D3 dispersion. The slab is Ti32Si64, with its lowest 40 atoms held, in a cell of 1.82 nm² by 30 Å, with a dipole correction. Its k-mesh is 2×2 shifted for structures and 2×2 shifted for energies, which are extrapolated from a Gaussian smearing of 0.2 eV. Each energy had a search for lower electronic states. rev-vdW-DF2's also tested for a magnet, and the other methods have spin only where it found one. In a bond or a structure the slab's atoms are marked (s) and the layer's (l), and z is from the slab's highest atom under the layer alone. Atoms count as bonded within 1.22 times the sum of their covalent radii plus 0.1 Å, and hollows of different stacking aren't told apart. Wavenumbers are with the slab held still, so by the reduced mass the stretch of a bond to one of its atoms is too low, by up to about half where that atom is much the lighter. The layer is held still too, so the stretch of a heavy atom's bond to one of its light atoms can be several times too low. The layer's copies are spectators, and whatever the equation names is added to them. Every structure has that same count, which stay whole on the slab but are arranged anew, and its energy is taken against the layer alone, as its own search arranged it, which needn't be the lowest way. What is added can squeeze the spectators into the rest of a small cell, which can cost more than on a wide face at this coverage. Only a metal atom that is added, bare or in a complex, may bond to spectators, and not if one of its ligands is their like. Any other bond to one counts as another species, and so as another step. Whether such a layer would form, or last at a process's temperature, isn't tested here. Each reactant and product is at its lowest found, in a cell of its own with the whole layer. But Ti(N(CH3)2)3(Cp)* was sought by landing the free molecule, so a lower form may lie behind a barrier. A path may pass through such a form, and the values still count from the given one.", "the_layer_alone_in_rev-vdW-DF2": {"copies_by_their_bonds": {"Cl to 1 Si": 6, "Cl to 1 Si and 1 Ti": 6, "Cl to 2 Ti": 2, "Cl to 1 Si and 2 Ti": 2}, "it_rebuilds_the_face": "It moves atoms of the slab by up to about 1.2 Å."}, "search": "The learned potential PET-MAD began 18 scans and 40 guesses with the bonds half made, tried tops in 64 further arrangements of the spectators, and refined the lowest. DFT tried 3 of its lowest paths, and a lower one may exist. Moves between sites, of the spectators too, are taken to be faster than the step.", "known_errors": ["Against 15 barriers of small molecules on Ru, Rh, Ir and NiAl, derived from measurements (three are those of functionals that match molecular beams, one of them RPBE), the mean absolute error was 0.41 eV (46% of the mean size) in rev-vdW-DF2, 0.50 (55%) in r²SCAN+rVV10, 0.35 (39%) in optB88-vdW and 0.16 (18%) in RPBE. On average rev-vdW-DF2 put the 7 from the gas 0.56 eV (77%) too low, the 5 splittings on the surface 0.29 eV (31%) too low and the 3 recombinations 0.28 eV (22%) too high. In rev-vdW-DF2, 29 differences between them of over 0.2 eV (0.87 on average) were 58% off, and 86% had the right sign. So rev-vdW-DF2 missed our pass mark (0.2 eV and 25%, with differences under 50% off and 85% right in sign). RPBE met it. Trends between faces are barely tested. No measured case had a halogen, a precursor or a large ligand, or was on Mo or a silicide.", "In all 26 whole reactions that were checked against tabulated enthalpies (of metal halides, carbonyls and RuO₄), all four methods put the way from the gaseous precursor to the film too far uphill, by a mean 1.6 to 1.9 eV a molecule (47% to 57% of the mean size). Their spread doesn't show this error, and how it's shared among the steps is unknown.", "That check is of clean faces. Among spectators only two values were checked, water's binding among O on Ru and CO's barrier to burning among O on Rh (with 0.44 of a layer, against the measured 0.5), and the mean absolute error was 0.18 eV (20% of the mean size) in rev-vdW-DF2, 0.33 (37%) in r²SCAN+rVV10, 0.18 (21%) in optB88-vdW and 0.27 (30%) in RPBE. These are too few for a pass.", "A lower arrangement may exist. A fragment that is no step's reactant has seldom had such a start.", "Of 161 random states and tops on covered faces, a search twice as long from another seed found one lower by over 0.1 eV for 29 (18%), by 1.12 eV at most, and only a higher one for 25. It found one for 1 of the 2 that had none.", "In 14 random cases with no spin in the narrower cells, VASP's r²SCAN+rVV10 gave the saddles' heights over their two ends within 0.008 eV of this program's on average (1.0% of their mean size), and 0.04 eV at worst."], "outcome": "On the lowest proposed path DFT couldn't converge this step's saddle, so the barrier is only an estimate, which may be too high or too low. The top is no stationary point: DFT relaxed it with its reacting coordinates held where PET-MAD's path was highest, and with springs on any other bond within the adsorbate that was about to part. ", "top_above_the_reactants_eV": {"clean": {"rev-vdW-DF2": 1.11, "r²SCAN+rVV10": 1.12, "optB88-vdW": 1.13, "RPBE": 1.3}}, "top_above_the_free_molecule_eV": {"clean": {"rev-vdW-DF2": -0.13, "r²SCAN+rVV10": -0.24, "optB88-vdW": -0.25, "RPBE": 1.78}}, "in_rev-vdW-DF2": {"apart": {"Ti(N(CH3)2)3(Cp)*": "it lies clear of the slab"}, "at_the_top": {"bonds_to_the_slab_Å": {"H10–Si(s)": [1.58]}, "own_bonds_Å": {"Ti1–N6": 2.09, "C2–N6": 1.47, "N6–C7": 1.31, "Ti1–N15": 1.9, "C11–N15": 1.45, "N15–C16": 1.45, "Ti1–N24": 1.91, "C20–N24": 1.45, "N24–C25": 1.47, "Ti1–C29": 2.42, "Ti1–C31": 2.42, "C29–C31": 1.41, "Ti1–C33": 2.38, "C31–C33": 1.42, "Ti1–C35": 2.35, "C33–C35": 1.42, "Ti1–C37": 2.36, "C29–C37": 1.43, "C35–C37": 1.42}, "bader_charge_e": 0.23, "bader_charges_e": {"Ti1": 1.89, "C2": 0.31, "N6": -1.2, "C7": 0.57, "C11": 0.32, "N15": -1.1, "C16": 0.35, "C20": 0.36, "N24": -1.08, "C25": 0.31, "C29": -0.13, "C31": -0.13, "C33": -0.15, "C35": -0.13, "C37": -0.15}, "work_function_eV": {"the_layer_alone": 5.52, "with_it": 3.98}, "wavenumbers_cm-1": "55i 22 32 42 51 59 70 85 98 102 124 125 145 156 159 168 173 204 207 215 223 251 260 270 274 287 327 344 357 367 382 411 532 546 558 574 598 604 757 790 799 802 818 832 834 889 892 911 926 941 945 1007 1018 1034 1036 1052 1055 1056 1061 1082 1087 1103 1106 1128 1130 1144 1220 1233 1234 1253 1354 1360 1366 1383 1386 1394 1407 1411 1415 1423 1425 1428 1432 1433 1435 1437 1440 1444 1452 1458 1472 1641 2871 2874 2875 2882 2907 2911 2923 2930 2936 2983 3010 3015 3022 3025 3055 3068 3127 3129 3129 3140 3142 3151", "to_the_nearest_spectators_Å": ["H9–Cl(l) 2.48", "H10–Cl(l) 2.72", "H9–Cl(l) 2.74"], "structure_Å": "Ti1 0.00 0.00 5.09; C2 -1.87 2.02 3.76; H3 -1.87 2.87 4.47; H4 -2.59 1.27 4.11; H5 -2.20 2.40 2.78; N6 -0.52 1.45 3.68; C7 0.35 2.14 3.00; H8 1.40 1.86 3.01; H9 0.10 3.16 2.67; H10 0.41 1.86 1.29; C11 2.55 -0.52 3.92; H12 2.96 -1.53 4.10; H13 1.85 -0.59 3.07; H14 3.39 0.12 3.59; N15 1.90 0.03 5.10; C16 2.82 0.19 6.20; H17 2.30 0.58 7.09; H18 3.28 -0.78 6.47; H19 3.64 0.88 5.94; C20 -1.30 0.97 7.79; H21 -1.81 0.01 7.84; H22 -0.72 1.11 8.72; H23 -2.07 1.77 7.76; N24 -0.43 1.05 6.63; C25 0.25 2.34 6.60; H26 0.93 2.42 5.75; H27 -0.48 3.17 6.53; H28 0.84 2.50 7.52; C29 -1.98 -1.31 5.56; H30 -2.85 -0.85 6.02; C31 -1.74 -1.41 4.17; H32 -2.40 -1.07 3.38; C33 -0.49 -2.05 3.99; H34 -0.02 -2.26 3.03; C35 0.06 -2.35 5.26; H36 1.01 -2.82 5.46; C37 -0.86 -1.87 6.24; H38 -0.72 -1.93 7.32; Si(s) 0.47 1.93 -0.29; Cl(l) 1.92 4.71 2.05; Cl(l) -1.06 -0.40 0.96; Cl(l) -1.44 4.62 0.94"}}, "notes": ["Ti(N(CH3)2)3(Cp)* is bound differently on the clean face (N to 1 Si), so the two faces' values are of unlike states.", "In RPBE the reactant lies above the free molecule at this structure, so barriers and rates from that state mean little there."], "doubts": ["The barrier to getting through the layer from the gas has no estimate here, and may be what limits this step.", "Some of these results are doubtful; see the notes after them."], "notes_on_the_results": {"doubts": ["Ti(N(CH3)2)3(Cp)*, with the layer, moves an atom of the slab by about 1.81 Å, so it doesn't simply lie on the face as that was cut.", "In rev-vdW-DF2 1 of 4 starts of Ti(N(CH3)2)3(Cp)* didn't stay as they were. The lowest of those moved an atom of the surface by 1.9 Å, 0.11 eV above the given state.", "The top, with the layer, moves an atom of the slab by about 1.78 Å, so it doesn't simply lie on the face as that was cut.", "The top is taken against the reactant's rearranged layer too.", "Another path has a saddle in rev-vdW-DF2, at +0.79 eV from this top."]}, "run_times": ["a search for a fragment's layers with the learned potential PET-MAD (128 atoms): 3,250 s on 16 vCPUs (AMD EPYC).", "anneals by molecular dynamics, and relaxations with a learned potential, and not DFT (112 atoms): 88 s on one shared H100.", "relaxations with a learned potential, and not DFT (112 atoms): 1 s on one shared H100.", "rev-vdW-DF2 relaxation of a slab in our DFT code, 5 runs (112 atoms): 82 to 225 s each on 16 vCPUs (AMD EPYC, Intel Xeon).", "rev-vdW-DF2 single point on a slab in our DFT code, with a search for lower electronic states, 6 runs (112 to 150 atoms): 50 to 310 s each on 16 vCPUs (AMD EPYC, Intel Xeon).", "a search for a fragment's poses with the learned potential PET-MAD (134 atoms): 1,696 s on 16 vCPUs (AMD EPYC).", "a search for a step's saddles with the learned potential PET-MAD, 2 runs (134 to 150 atoms): 1,994 to 2,816 s each on 16 vCPUs (AMD EPYC).", "a search for a fragment's poses among spectators with the learned potential PET-MAD (150 atoms): 2,071 s on 16 vCPUs (AMD EPYC).", "rev-vdW-DF2 search for a saddle and its ends in our DFT code, with the learned potential PET-MAD choosing the steps (150 atoms): 3,696 s on 16 vCPUs (AMD EPYC).", "r²SCAN+rVV10 single point on a slab in our DFT code, with a search for lower electronic states, 3 runs (112 to 150 atoms): 156 to 278 s each on 16 vCPUs (AMD EPYC, Intel Xeon).", "optB88-vdW single point on a slab in our DFT code, with a search for lower electronic states, 3 runs (112 to 150 atoms): 35 to 102 s each on 16 vCPUs (AMD EPYC, Intel Xeon).", "RPBE single point on a slab in our DFT code, with a search for lower electronic states, 3 runs (112 to 150 atoms): 49 to 74 s each on 16 vCPUs (Intel Xeon).", "rev-vdW-DF2 force constants of an adsorbate by finite differences in our DFT code, 7 runs (150 atoms): 789 to 2,003 s each on 16 vCPUs (AMD EPYC, Intel Xeon)."]}